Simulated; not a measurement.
{"formula": "Fe1.25V3.75SiB2", "space_group": "I4/mcm", "property": "random alloy", "of": {"alloy": "(Fe1-xVx)5SiB2", "x": 0.75}, "method": {"name": "r²SCAN on a special quasirandom cell of 64 atoms, at 0 K and without the entropy of mixing", "program": "The DFT code, and icet 4.0 for the arrangement", "known_error": "We have no test on such alloys, and in our tests on eight alloys of two metals, the mixing energy missed the measured or fitted one by 17 meV per atom on average, and by 48 in Cu–Au."}, "notes": ["In our tests on metals, r²SCAN made strong magnets' moments 14% too large on average, and gave moments to many that have no magnetic order, which can also shift a mixing energy.", "Fe is spread evenly over 2 kinds of site, though real atoms may prefer one.", "r²SCAN puts the magnetic metals Cr, Fe and Co too low in energy beside many of their compounds, so one that has been made can seem unstable, most of all where that element is among its competing phases. In our tests, the formation energies of CoSb, Co₂P, Zr₂Co, HfCo₂, FeGe, FeSi and Cr₃Si lay about 0.1 to 0.2 eV per atom above measured ones, but those of Pt's alloys with Cr or Fe (CrPt₃, FePt, FePt₃ and Fe₃Pt) lay about as far below."], "structure": {"cell": {"a": 5.707, "c": 10.588}, "sites": [[{"Fe": 0.25, "V": 0.75}, "4c", 0, 0, 0], [{"Fe": 0.25, "V": 0.75}, "16l", 0.1691, 0.6691, 0.1375], ["Si", "4a", 0, 0, 0.25], ["B", "8h", 0.3848, 0.8848, 0]], "relaxed_in": "r²SCAN", "starting_structure": "one between the relaxed Fe5SiB2 and V5SiB2, both begun in the structure of Fe5SiB2, which is a calculated one from the Materials Project"}, "values": {"mixing_energy_meV_per_atom": 37.4, "interaction_parameter_eV_per_shared_site": 0.319, "formation_energy_eV_per_atom": -0.597, "net_spin_moment_μB_per_atom": 0.34, "mean_sizes_of_spin_moments_in_atomic_spheres_μB": {"Fe": 2.26, "V": 0.06}, "density_g_per_cm3": 5.98, "volume_Å3_per_atom": 10.78, "volume_above_vegards_law_percent": 0.2}, "ground_state": {"method": "r²SCAN", "program": "dft", "energy_above_hull_meV_per_atom": 87}, "notes_on_the_results": {"notes": ["Among measured and predicted phases the hull is of V5SiB2 (I4/mcm), VB (Cmcm) and Fe2VSi (Fm-3m), and lies 50 meV per atom below the end members in this structure, from which the mixing energy is taken.", "The mixing energy takes the end members on the cell's own k-points, and would be 37.3 meV per atom with them on their usual meshes. In our tests on small cells of metals, the k-points left errors of up to 4 meV per atom in the mixing energy.", "The cell's spins were started in the ferromagnetic order that was found for Fe5SiB2. No other start was tried, so a lower state may exist, and a real alloy's spins may be disordered. The mixing energy is taken from each end member's own lowest state, which for V5SiB2 has no moments.", "The structure is the supercell's average, in Fe5SiB2's symmetry, and the atoms lie up to 0.07 Å from its sites. A learned potential took the relaxation's first steps, and DFT finished it.", "The formation energy is relative to ferromagnetic bcc Fe, bcc V, diamond Si and α-rhombohedral B."]}, "run_times": {"this_property": ["r²SCAN single point, 23 runs: from 7 s (16 atoms, 288 k-points, light settings) to 2.1 min (32 atoms, 300 k-points, spin-polarised) on 4 vCPUs, summing to 17 min.", "r²SCAN relaxation, 2 runs (spin-polarised): 45 s (16 atoms, 245 k-points, 7 steps) and 2.0 min (32 atoms, 128 k-points, 5 steps) on 4 vCPUs (Intel Xeon).", "r²SCAN relaxation (16 atoms, 245 k-points, spin-polarised, 6 steps): 5 s on one H100 GPU.", "r²SCAN single point with band energies (16 atoms, 600 k-points, bands at 153 k-points, spin-polarised): 62 s on 4 vCPUs (AMD EPYC 9R45).", "The learned potential PET-OMat, first guess at the structure, which DFT may not use (16 atoms): 14 s on 4 vCPUs (AMD EPYC).", "r²SCAN single point, 9 runs (16 atoms): from 10 s (245 k-points, spin-polarised, light settings) to 95 s (600 k-points) on 4 vCPUs, summing to 3.7 min.", "r²SCAN single point, 7 runs (spin-polarised): from 10 s (32 atoms, 128 k-points, light settings) to 10 min (64 atoms, 150 k-points) on 16 vCPUs, summing to 12 min.", "r²SCAN relaxation, 2 runs (5 steps): 6 s (16 atoms, 245 k-points) and 6.5 min (64 atoms, 64 k-points, spin-polarised) on 16 vCPUs (Intel Xeon).", "r²SCAN relaxation, 2 runs (16 atoms): 6 s (5×5×5 k-mesh, 3 steps) and 19 s (75 k-points, 6 steps) on 4 vCPUs.", "r²SCAN single point with band energies (16 atoms, 245 k-points, bands at 114 k-points): 11 s on 16 vCPUs (AMD EPYC).", "The learned potential PET-OMat, relaxations of the shaken end members, with the choice of their supercell (64 atoms): 20 s on 4 vCPUs (AMD EPYC).", "icet and the learned potential PET-OMat, search for a special quasirandom structure, and its relaxation to start DFT from (64 atoms): 23 s on 4 vCPUs (AMD EPYC).", "Together these used 6.8 vCPU-hours and 5 s of an H100.", "Its runs, timed or not, include those on its pure end members."]}}